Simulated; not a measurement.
{"formula": "YAl3N4", "space_group": "Cm", "property": "lattice thermal conductivity", "of": {"temperature_K": 600}, "method": {"name": "the phonons' Boltzmann equation with three-phonon, four-phonon and isotope scattering, and wave-like tunnelling between branches, on forces from r²SCAN", "program": "The DFT code, phono3py 4.13 and FourPhonon 1.3, with our own scripts for the force constants", "known_error": "In our test of r²SCAN near 300 K on 44 crystals that are bonded in three dimensions, it lay typically 13% above single crystals' measured values and 50% above polycrystals', and one in ten was off by a factor of 2."}, "notes": ["The conductivity is the ordered model's. Scattering by disorder is left out, so the disordered alloy's may be several times lower, above all where it mixes unlike masses.", "The conductivity is a mean over directions, for the perfect lattice as it is at 0 K, whether or not that survives to this temperature.", "The force constants were fitted to the forces in 178 randomly displaced supercells, with Born charges found by perturbation theory with r²SCAN.", "The strongest bonds set the cubic forces' share, which says little of a loosely held atom.", "The carriers' medians are weighted by the heat that each mode carries, and that of the free path needn't be the product of the other two. These medians follow whichever modes still carry the heat, so more scattering can raise them.", "The carriers' speed along a direction is only its part that way, and the figures that name no direction are of the mean.", "Branches are counted from the lowest at each wavevector.", "The phonons' mesh has 1,350 wavevectors, and a listed mode's share of the heat is that of all its equivalent wavevectors together. The modes nearest Γ also stand for the longer waves that the mesh misses, so their shares, and those of the lowest frequencies, depend on the mesh.", "Tunnelling between branches is in the conductivity, and is left out of the shares of the heat and of the medians. Tunnelling isn't calculated again for any figure in grains, with one isotope or without four-phonon scattering.", "The grains' walls are taken to scatter every phonon.", "Wavevectors q are in the reciprocal axes of the conventional cell.", "The remaining notes are on the crystal's structure and ground state.", "The gap in r²SCAN is typically 20 to 30% too narrow, by our tests."], "values": {"conductivity_W_per_m_K": 13, "conductivity_by_axis_W_per_m_K": {"a": 10, "b": 19, "c": 9.1}, "principal_conductivities_W_per_m_K": [8.5, 10, 19], "isotopically_pure_conductivity_W_per_m_K": 13, "conductivity_in_100_nm_grains_W_per_m_K": 9.2, "lattice_thermal_diffusivity_mm2_per_s": 4.1, "isochoric_heat_capacity_MJ_per_m3_K": 3.04, "heat_carriers": {"median_free_path_nm": 22, "median_speed_km_per_s": 3.9, "median_lifetime_ps": 5.7, "percent_of_heat_capacity_that_carries_half_the_heat": 2.2}, "heat_carriers_along_the_best_direction": {"median_speed_km_per_s": 3.2, "median_lifetime_ps": 4.9, "percent_of_heat_capacity_that_carries_half_the_heat": 2.4}, "heat_carriers_along_the_worst_direction": {"median_speed_km_per_s": 2.6, "median_lifetime_ps": 6.4, "percent_of_heat_capacity_that_carries_half_the_heat": 0.78}, "frequency_below_which_heat_is_carried_cm-1": {"50%": 114, "90%": 345}, "percent_of_heat_by_frequency_cm-1": {"0 to 50": 14, "50 to 100": 29, "100 to 150": 20, "150 to 200": 9, "200 to 250": 7, "250 to 300": 6, "300 to 350": 5, "350 to 400": 4, "400 to 450": 3, "over 450": 3}, "percent_of_heat_by_branch": {"1": 19, "2": 28, "3": 22, "4": 4, "5": 4, "6": 6, "7 to 24": 18}, "modes_that_carry_the_most_heat": [{"branch": 3, "at": "q = (0, 1/15, 0)", "equivalent_wavevectors": 2, "frequency_cm-1": 60, "speed_km_per_s": 8.4, "lifetime_ps": 37, "percent_of_heat": 2.7}, {"branch": 3, "at": "q = (1/5, 0, −1/9)", "equivalent_wavevectors": 2, "frequency_cm-1": 58, "speed_km_per_s": 8.0, "lifetime_ps": 26, "percent_of_heat": 1.6}, {"branch": 3, "at": "q = (1/5, 1/15, 0)", "equivalent_wavevectors": 4, "frequency_cm-1": 76, "speed_km_per_s": 7.9, "lifetime_ps": 15, "percent_of_heat": 1.6}, {"branch": 2, "at": "q = (1/5, 0, 0)", "equivalent_wavevectors": 2, "frequency_cm-1": 27, "speed_km_per_s": 4.2, "lifetime_ps": 81, "percent_of_heat": 1.2}, {"branch": 2, "at": "q = (1/5, 1/15, −1/9)", "equivalent_wavevectors": 4, "frequency_cm-1": 44, "speed_km_per_s": 4.5, "lifetime_ps": 36, "percent_of_heat": 1.2}, {"branch": 2, "at": "q = (1/5, 1/15, 0)", "equivalent_wavevectors": 4, "frequency_cm-1": 43, "speed_km_per_s": 4.8, "lifetime_ps": 30, "percent_of_heat": 1.1}, {"branch": 2, "at": "q = (0, 1/15, 0)", "equivalent_wavevectors": 2, "frequency_cm-1": 29, "speed_km_per_s": 4.5, "lifetime_ps": 54, "percent_of_heat": 1.1}, {"branch": 3, "at": "q = (0, 0, 1/9)", "equivalent_wavevectors": 2, "frequency_cm-1": 62, "speed_km_per_s": 8.4, "lifetime_ps": 16, "percent_of_heat": 1.1}], "heat_capacity_weighted_anharmonic_linewidth_percent_of_frequency": 1.4, "cubic_forces_at_classical_thermal_displacements_percent_of_harmonic": 19, "four_phonon_percent_of_heat_carrying_phonons_scattering": 5, "tunnelling_percent_of_conductivity": 3}, "structure": {"cell": {"a": 11.845, "b": 3.27, "c": 5.734, "beta": 118.32}, "sites": [["Y", "2a", 0, 0, 0], ["Al", "2a", 0.236, 0, 0.8851], ["Al", "2a", 0.4981, 0, 0.4855], ["Al", "2a", 0.7509, 0, 0.4139], ["N", "2a", 0.0531, 0, 0.6809], ["N", "2a", 0.3038, 0, 0.2897], ["N", "2a", 0.5733, 0, 0.2668], ["N", "2a", 0.7878, 0, 0.784]], "relaxed_in": "r²SCAN", "starting_structure": "an ordered model of a disordered alloy, made by putting other elements into a structure from the Materials Project or the Crystallography Open Database and relaxing it with the learned potential PET-OMat"}, "ground_state": {"method": "r²SCAN", "program": "dft", "energy_above_hull_meV_per_atom": 276, "magnetic_order": "none"}, "notes_on_the_results": {"notes": ["The direction of the lowest principal value lies 9° from the normal to a and b.", "The conductivity would be 6% higher without four-phonon scattering, and 5% lower in the relaxation-time approximation.", "Our own correction for the longest sound waves, which phono3py's mesh samples poorly, gives 9% of the conductivity.", "A separate calculation of its harmonic spectrum, by frozen waves, found no imaginary mode at its own wavevectors."]}, "run_times": {"this_property": ["Drawing of randomly displaced supercells: 1 s on 4 vCPUs (Intel Xeon).", "r²SCAN single point, 182 runs: from 4 s (24 atoms, 2×2×2 k-mesh) to 17 s (40 atoms, 12 k-points) on 4 vCPUs, summing to 29 min.", "r²SCAN DFPT permittivity and Born charges with their ground state (8 atoms, 96 k-points, further k-points of its own for the field's response): 7 s on 16 vCPUs (AMD EPYC).", "phono3py and FourPhonon, phonon Boltzmann transport with three-phonon scattering and randomly sampled four-phonon processes, after a fit of force constants to given forces (8 atoms, 1,350 three-phonon q-points): 7.6 min on 16 vCPUs (AMD EPYC).", "Together these used 4.0 vCPU-hours."]}}